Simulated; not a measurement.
{"formula": "Sr7ZrSi6O21", "space_group": "R-3", "property": "orbital make-up of the electronic states", "method": {"name": "r²SCAN, with Löwdin's projections of the states", "program": "our DFT code", "known_error": "In our tests on 61 crystals, our DFT code and VASP agreed within 0.05 eV on a centre and 1 point on a share nine times in ten, but another choice of orbitals often changes a share by 10 to 60% of itself, and typically moves a centre by 0.1 eV, or by 0.3 for an early metal's d and 0.7 for a metal's p."}, "notes": ["Our DFT code projects the states on free atoms' orbitals, made orthogonal by Löwdin's method, and our own script averages over energy, so counts and shares are approximate.", "A shell's centre is the mean energy of the middle 80% of its filled states, over all its element's atoms, and its marks are the means around their 10% and 90% points. Its count includes its share of the bonds, so a formally empty shell has one too.", "What a shell has below the lowest energy that is counted, as in the 2s bands of N, O and F, is left out, so its count can be short.", "Energies are from the valence-band top, and states are counted down to −12 eV. A shell may have gaps between its marks, so its centre is a mean and needn't be a level. Weight in a distant band can pull a mark far out, and the centre too.", "The shares of the highest filled and the lowest empty state are means over any states that are degenerate with them. Those within 0.3 eV can differ, since a flatter band nearby can outweigh that state.", "The empty d shell of Sr is projected on for the shares, and not for the counts.", "The d shell of Sr is wide enough to take in part of the neighbours' states, so its weight in the filled states can be too high.", "The remaining notes are on the crystal's structure and ground state.", "The gap in r²SCAN is typically 20 to 30% too narrow, by our tests."], "caution": "Some of these results are doubtful; see the notes after them.", "values": {"filled_shells": {"Zr 4d": {"electrons_per_atom": 1.7, "centre_eV": -3.6, "lower_mark_eV": -5.4, "upper_mark_eV": -1.4}, "Si 3p": {"electrons_per_atom": 0.9, "centre_eV": -3.58, "lower_mark_eV": -6.3, "upper_mark_eV": -1.6}, "O 2p": {"electrons_per_atom": 5.2, "centre_eV": -2.03, "lower_mark_eV": -4.8, "upper_mark_eV": -0.4}}, "shares_within_0.3_eV_of_the_valence_band_top_percent": {"O 2p": 95, "Sr 4d": 2, "the rest": 2}, "shares_within_0.3_eV_of_the_conduction_band_bottom_percent": {"Zr 4d": 34, "Sr 4d": 6, "O 2p": 5, "Si 3p": 1, "the rest": 54}, "shares_of_the_highest_filled_state_percent": {"O 2p": 97, "the rest": 2}, "shares_of_the_lowest_empty_state_percent": {"Zr 4d": 8, "Sr 4d": 4, "O 2p": 1, "the rest": 87}}, "structure": {"cell": {"a": 13.467, "c": 9.712}, "sites": [["Sr", "3a", 0, 0, 0], ["Sr", "18f", 0.0284, 0.4522, 0.3222], ["Zr", "3b", 0, 0, 0.5], ["Si", "18f", 0.0553, 0.2198, 0.2612], ["O", "9e", 0.5, 0, 0], ["O", "18f", 0.0077, 0.8743, 0.6164], ["O", "18f", 0.0355, 0.7412, 0.7845], ["O", "18f", 0.073, 0.8909, 0.1394]], "relaxed_in": "r²SCAN", "starting_structure": "a calculated one from the Materials Project"}, "ground_state": {"method": "r²SCAN", "program": "our DFT code", "energy_above_hull_meV_per_atom": 24, "magnetic_order": "none"}, "notes_on_the_results": {"notes": ["The rest of the states lies in shells that aren't named, such as most elements' outer s, or in no orbital, as between the atoms. At the conduction-band bottom it is so large that the named shells are a poor description. Most metals' empty p shells aren't projected on, so their neighbours' counts and shares take in part of that weight."]}, "run_times": {"this_property": ["Our DFT code, r²SCAN single point with density of states, 2 runs (35 atoms, 4×4×4 k-mesh, 8×8×8 k-mesh for the density of states): 65 to 73 s each on 16 vCPUs (AMD EPYC).", "Of these, the runs added for the analysis of the shells (methods run: r²SCAN) used 17 vCPU-minutes.", "Of these, the runs added for the analysis of the band edges (methods run: r²SCAN) used 19 vCPU-minutes.", "A calculation may also rest on runs that weren't added for it."]}}